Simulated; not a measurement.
{"material": "amorphous Al₀.₇Ta₀.₃O₁.₃₁N₀.₃₃ on GaN", "family": "amorphous insulators on GaN and silicon carbide", "design": {"channel": "GaN", "host": "Al", "guest": "Ta", "share": 0.3, "nitrogen": 0.2}, "what": "one periodic stack of amorphous Al₀.₇Ta₀.₃O₁.₃₁N₀.₃₃ and GaN(0001), with two interfaces", "formula": "Al33Ga120Ta14H18N137O68", "method": "Quenched from the melt with the learned potential PET-MAD, and partly relaxed in r²SCAN with the channel's inner planes held. The barriers use this stack's line-up, HSE06 edges for the channel, and dielectric-dependent PBE0 edges for the vibrating glass. The channel is two mirrored halves, whose backs are capped with hydrogen and face each other across a gap.", "check_against_measurements": {"summary": "Barriers for holes were compared with 18 photoemission values from three groups, mostly of simple oxides on GaN. A change of insulator within one group's values was 0.63 eV off, against 1.03 eV for predicting no change, but among the metal oxides alone it was hardly better than predicting no change. Barriers for electrons failed the same check (1.6 eV off, no better than no change), and oxynitrides, the interface's own dipole and the other properties are unchecked.", "properties": {"barrier for holes": {"bar": "missed, with an error in a change of 0.63 eV, where 0.5 was allowed and predicting no change gives 1.03", "least_change_taken_as_resolved": "0.65 eV"}}, "failed": {"barrier for electrons": "an error in a change of 1.63 eV, against a bar of 0.50 and 1.60 for predicting no change"}}, "known_limit": "Against 12 measured cases on GaN and SiC, ten of this method's conduction edges were within about 0.8 eV, as often high as low. MgO's was about 3 eV too low, and that of an oxide of Al and Ti 1.5 eV too high. So a change in the barrier for electrons between insulators was no better than predicting none.", "caveats": ["By our own rule, a cell is partly crystallised if its cations' strongest Bragg peak is over half a perfect crystal's. Glassy ones have 0.15 to 0.4 of it, and some lie between.", "The hybrid's gaps of these glasses can miss those of real films by about 2 eV either way. Silica's is 9.9 eV against a measured 8.9 (Afanas'ev and Stesmans, 2000), and MgO's barriers on GaN are 2.3 eV for holes and 0.1 for electrons, against a measured 1.2 and 2.8 (Supardan and colleagues, 2019)."], "against_photoemission": "This very pair wasn't compared. In the check's Al₂O₃ on GaN, the insulator's conduction edge over the channel's valence edge is 0.13 eV above the median of 3 series of measurements (whose values span 0.8 eV), and the barrier for holes is within 0.1 eV of the median of 2 series of measurements (whose values span 0.8 eV). Nitrogen moves the valence edge, and this design may miss by another amount.", "quench_ps": 13.8, "partly_crystallised": false, "strongest_bragg_peak_of_the_cations": 0.206, "barriers_ev": {"electrons": 1.937, "holes": 0.337}, "r2scan_gap_at_one_k_point_ev": 1.056, "largest_force_left_ev_angstrom": 0.092, "structure_from_learned_potential": {"lattice_angstrom": [[9.567, 5.524, 0.0], [-9.567, 5.524, 0.0], [0.0, 0.0, 45.896]], "sites_fractional": [["Ga", 0.9979, 0.4992, 0.6106], ["Ga", 0.1681, 0.8311, 0.6124], ["Ga", 0.0014, 0.9941, 0.6132], ["Ga", 0.1673, 0.3319, 0.6126], ["Ga", 0.337, 0.6645, 0.6071], ["Ga", 0.3317, 0.1636, 0.613], ["Ga", 0.4978, 0.4979, 0.61], ["Ga", 0.6727, 0.8354, 0.6096], ["Ga", 0.4981, 0.9985, 0.6072], ["Ga", 0.6692, 0.3371, 0.6096], ["Ga", 0.8286, 0.6606, 0.6122], ["Ga", 0.8355, 0.167, 0.6133], ["N", 0.1684, 0.6657, 0.5974], ["N", 0.3305, 0.9965, 0.5967], ["N", 0.1645, 0.1632, 0.5984], ["N", 0.3318, 0.4958, 0.5954], ["N", 0.505, 0.8344, 0.5957], ["N", 0.4983, 0.3302, 0.5976], ["N", 0.6663, 0.6665, 0.597], ["N", 0.8385, 0.0035, 0.598], ["N", 0.6688, 0.1667, 0.5972], ["N", 0.8334, 0.5003, 0.5958], ["N", 0.9989, 0.826, 0.5982], ["N", 0.9985, 0.3319, 0.5984], ["Ga", 0.1662, 0.667, 0.5547], ["Ga", 0.3319, 0.9996, 0.5544], ["Ga", 0.1662, 0.1662, 0.5557], ["Ga", 0.3327, 0.4983, 0.5539], ["Ga", 0.5013, 0.8335, 0.5536], ["Ga", 0.4993, 0.3323, 0.555], ["Ga", 0.667, 0.6665, 0.5546], ["Ga", 0.835, 0.0015, 0.5552], ["Ga", 0.6683, 0.1674, 0.5546], ["Ga", 0.8334, 0.5006, 0.5542], ["Ga", 0.9997, 0.8322, 0.5555], ["Ga", 0.9999, 0.3329, 0.5554], ["N", 0.0, 0.5, 0.5408], ["N", 0.1667, 0.8333, 0.5408], ["N", 0.0, 0.0, 0.5408], ["N", 0.1667, 0.3333, 0.5408], ["N", 0.3333, 0.6667, 0.5408], ["N", 0.3333, 0.1667, 0.5408], ["N", 0.5, 0.5, 0.5408], ["N", 0.6667, 0.8333, 0.5408], ["N", 0.5, 0.0, 0.5408], ["N", 0.6667, 0.3333, 0.5408], ["N", 0.8333, 0.6667, 0.5408], ["N", 0.8333, 0.1667, 0.5408], ["Ga", 0.0, 0.5, 0.4981], ["Ga", 0.1667, 0.8333, 0.4981], ["Ga", 0.0, 0.0, 0.4981], ["Ga", 0.1667, 0.3333, 0.4981], ["Ga", 0.3333, 0.6667, 0.4981], ["Ga", 0.3333, 0.1667, 0.4981], ["Ga", 0.5, 0.5, 0.4981], ["Ga", 0.6667, 0.8333, 0.4981], ["Ga", 0.5, 0.0, 0.4981], ["Ga", 0.6667, 0.3333, 0.4981], ["Ga", 0.8333, 0.6667, 0.4981], ["Ga", 0.8333, 0.1667, 0.4981], ["N", 0.1667, 0.6667, 0.4842], ["N", 0.3333, 1.0, 0.4842], ["N", 0.1667, 0.1667, 0.4842], ["N", 0.3333, 0.5, 0.4842], ["N", 0.5, 0.8333, 0.4842], ["N", 0.5, 0.3333, 0.4842], ["N", 0.6667, 0.6667, 0.4842], ["N", 0.8333, 1.0, 0.4842], ["N", 0.6667, 0.1667, 0.4842], ["N", 0.8333, 0.5, 0.4842], ["N", 0.0, 0.8333, 0.4842], ["N", 1.0, 0.3333, 0.4842], ["Ga", 0.1667, 0.6667, 0.4416], ["Ga", 0.3333, 1.0, 0.4416], ["Ga", 0.1667, 0.1667, 0.4416], ["Ga", 0.3333, 0.5, 0.4416], ["Ga", 0.5, 0.8333, 0.4416], ["Ga", 0.5, 0.3333, 0.4416], ["Ga", 0.6667, 0.6667, 0.4416], ["Ga", 0.8333, 1.0, 0.4416], ["Ga", 0.6667, 0.1667, 0.4416], ["Ga", 0.8333, 0.5, 0.4416], ["Ga", 0.0, 0.8333, 0.4416], ["Ga", 1.0, 0.3333, 0.4416], ["N", 0.0, 0.5, 0.4276], ["N", 0.1667, 0.8333, 0.4276], ["N", 0.0, 0.0, 0.4276], ["N", 0.1667, 0.3333, 0.4276], ["N", 0.3333, 0.6667, 0.4276], ["N", 0.3333, 0.1667, 0.4276], ["N", 0.5, 0.5, 0.4276], ["N", 0.6667, 0.8333, 0.4276], ["N", 0.5, 0.0, 0.4276], ["N", 0.6667, 0.3333, 0.4276], ["N", 0.8333, 0.6667, 0.4276], ["N", 0.8333, 0.1667, 0.4276], ["Ga", 0.0, 0.5, 0.385], ["Ga", 0.1667, 0.8333, 0.385], ["Ga", 0.0, 0.0, 0.385], ["Ga", 0.1667, 0.3333, 0.385], ["Ga", 0.3333, 0.6667, 0.385], ["Ga", 0.3333, 0.1667, 0.385], ["Ga", 0.5, 0.5, 0.385], ["Ga", 0.6667, 0.8333, 0.385], ["Ga", 0.5, 0.0, 0.385], ["Ga", 0.6667, 0.3333, 0.385], ["Ga", 0.8333, 0.6667, 0.385], ["Ga", 0.8333, 0.1667, 0.385], ["N", 0.1667, 0.6667, 0.371], ["N", 0.3333, 1.0, 0.371], ["N", 0.1667, 0.1667, 0.371], ["N", 0.3333, 0.5, 0.371], ["N", 0.5, 0.8333, 0.371], ["N", 0.5, 0.3333, 0.371], ["N", 0.6667, 0.6667, 0.371], ["N", 0.8333, 1.0, 0.371], ["N", 0.6667, 0.1667, 0.371], ["N", 0.8333, 0.5, 0.371], ["N", 0.0, 0.8333, 0.371], ["N", 1.0, 0.3333, 0.371], ["H", 0.3333, 1.0, 0.3488], ["H", 0.1667, 0.1667, 0.3488], ["H", 0.3333, 0.5, 0.3488], ["H", 0.5, 0.8333, 0.3488], ["H", 0.6667, 0.6667, 0.3488], ["H", 0.6667, 0.1667, 0.3488], ["H", 0.8333, 0.5, 0.3488], ["H", 0.0, 0.8333, 0.3488], ["H", 1.0, 0.3333, 0.3488], ["Ga", 0.0024, 0.5034, 0.0016], ["Ga", 0.1749, 0.8324, 0.0009], ["Ga", 0.0017, 0.0023, 0.0007], ["Ga", 0.1739, 0.3378, 0.0005], ["Ga", 0.3392, 0.666, 0.0004], ["Ga", 0.3321, 0.1624, 0.9962], ["Ga", 0.5007, 0.5009, 0.9972], ["Ga", 0.6749, 0.837, 0.0038], ["Ga", 0.506, 0.0019, 0.0018], ["Ga", 0.6667, 0.3323, 0.001], ["Ga", 0.8392, 0.6682, 0.9994], ["Ga", 0.8392, 0.1712, 0.001], ["N", 0.1721, 0.665, 0.0147], ["N", 0.3372, 0.0022, 0.0143], ["N", 0.1702, 0.1685, 0.0127], ["N", 0.3393, 0.5009, 0.0142], ["N", 0.5041, 0.8334, 0.0153], ["N", 0.4963, 0.3309, 0.0124], ["N", 0.6704, 0.6653, 0.0134], ["N", 0.84, 0.005, 0.0158], ["N", 0.6719, 0.1697, 0.0145], ["N", 0.8348, 0.5003, 0.0145], ["N", 0.0056, 0.8355, 0.0131], ["N", 0.0069, 0.3388, 0.0144], ["Ga", 0.1676, 0.6663, 0.057], ["Ga", 0.3338, 0.0011, 0.0565], ["Ga", 0.168, 0.1671, 0.056], ["Ga", 0.3347, 0.5003, 0.0566], ["Ga", 0.4998, 0.8332, 0.0573], ["Ga", 0.4983, 0.3326, 0.0555], ["Ga", 0.6666, 0.665, 0.0563], ["Ga", 0.8348, 0.0013, 0.0576], ["Ga", 0.6675, 0.1672, 0.0569], ["Ga", 0.8335, 0.5, 0.0569], ["Ga", 0.0006, 0.8334, 0.0563], ["Ga", 0.0012, 0.3342, 0.0568], ["N", 0.0, 0.5, 0.0705], ["N", 0.1667, 0.8333, 0.0705], ["N", 0.0, 0.0, 0.0705], ["N", 0.1667, 0.3333, 0.0705], ["N", 0.3333, 0.6667, 0.0705], ["N", 0.3333, 0.1667, 0.0705], ["N", 0.5, 0.5, 0.0705], ["N", 0.6667, 0.8333, 0.0705], ["N", 0.5, 0.0, 0.0705], ["N", 0.6667, 0.3333, 0.0705], ["N", 0.8333, 0.6667, 0.0705], ["N", 0.8333, 0.1667, 0.0705], ["Ga", 0.0, 0.5, 0.1132], ["Ga", 0.1667, 0.8333, 0.1132], ["Ga", 0.0, 0.0, 0.1132], ["Ga", 0.1667, 0.3333, 0.1132], ["Ga", 0.3333, 0.6667, 0.1132], ["Ga", 0.3333, 0.1667, 0.1132], ["Ga", 0.5, 0.5, 0.1132], ["Ga", 0.6667, 0.8333, 0.1132], ["Ga", 0.5, 0.0, 0.1132], ["Ga", 0.6667, 0.3333, 0.1132], ["Ga", 0.8333, 0.6667, 0.1132], ["Ga", 0.8333, 0.1667, 0.1132], ["N", 0.1667, 0.6667, 0.1271], ["N", 0.3333, 1.0, 0.1271], ["N", 0.1667, 0.1667, 0.1271], ["N", 0.3333, 0.5, 0.1271], ["N", 0.5, 0.8333, 0.1271], ["N", 0.5, 0.3333, 0.1271], ["N", 0.6667, 0.6667, 0.1271], ["N", 0.8333, 1.0, 0.1271], ["N", 0.6667, 0.1667, 0.1271], ["N", 0.8333, 0.5, 0.1271], ["N", 0.0, 0.8333, 0.1271], ["N", 1.0, 0.3333, 0.1271], ["Ga", 0.1667, 0.6667, 0.1698], ["Ga", 0.3333, 1.0, 0.1698], ["Ga", 0.1667, 0.1667, 0.1698], ["Ga", 0.3333, 0.5, 0.1698], ["Ga", 0.5, 0.8333, 0.1698], ["Ga", 0.5, 0.3333, 0.1698], ["Ga", 0.6667, 0.6667, 0.1698], ["Ga", 0.8333, 1.0, 0.1698], ["Ga", 0.6667, 0.1667, 0.1698], ["Ga", 0.8333, 0.5, 0.1698], ["Ga", 0.0, 0.8333, 0.1698], ["Ga", 1.0, 0.3333, 0.1698], ["N", 0.0, 0.5, 0.1837], ["N", 0.1667, 0.8333, 0.1837], ["N", 0.0, 0.0, 0.1837], ["N", 0.1667, 0.3333, 0.1837], ["N", 0.3333, 0.6667, 0.1837], ["N", 0.3333, 0.1667, 0.1837], ["N", 0.5, 0.5, 0.1837], ["N", 0.6667, 0.8333, 0.1837], ["N", 0.5, 0.0, 0.1837], ["N", 0.6667, 0.3333, 0.1837], ["N", 0.8333, 0.6667, 0.1837], ["N", 0.8333, 0.1667, 0.1837], ["Ga", 0.0, 0.5, 0.2264], ["Ga", 0.1667, 0.8333, 0.2264], ["Ga", 0.0, 0.0, 0.2264], ["Ga", 0.1667, 0.3333, 0.2264], ["Ga", 0.3333, 0.6667, 0.2264], ["Ga", 0.3333, 0.1667, 0.2264], ["Ga", 0.5, 0.5, 0.2264], ["Ga", 0.6667, 0.8333, 0.2264], ["Ga", 0.5, 0.0, 0.2264], ["Ga", 0.6667, 0.3333, 0.2264], ["Ga", 0.8333, 0.6667, 0.2264], ["Ga", 0.8333, 0.1667, 0.2264], ["N", 0.1667, 0.6667, 0.2403], ["N", 0.3333, 1.0, 0.2403], ["N", 0.1667, 0.1667, 0.2403], ["N", 0.3333, 0.5, 0.2403], ["N", 0.5, 0.8333, 0.2403], ["N", 0.5, 0.3333, 0.2403], ["N", 0.6667, 0.6667, 0.2403], ["N", 0.8333, 1.0, 0.2403], ["N", 0.6667, 0.1667, 0.2403], ["N", 0.8333, 0.5, 0.2403], ["N", 0.0, 0.8333, 0.2403], ["N", 1.0, 0.3333, 0.2403], ["H", 0.3333, 1.0, 0.2625], ["H", 0.1667, 0.1667, 0.2625], ["H", 0.3333, 0.5, 0.2625], ["H", 0.5, 0.8333, 0.2625], ["H", 0.6667, 0.6667, 0.2625], ["H", 0.6667, 0.1667, 0.2625], ["H", 0.8333, 0.5, 0.2625], ["H", 0.0, 0.8333, 0.2625], ["H", 1.0, 0.3333, 0.2625], ["O", 0.8338, 0.1725, 0.8537], ["Al", 0.1991, 0.3966, 0.8275], ["Ta", 0.1969, 0.6597, 0.7784], ["O", 0.4086, 0.2137, 0.802], ["O", 0.5297, 0.592, 0.8916], ["O", 0.531, 0.7669, 0.9168], ["O", 0.9836, 0.5363, 0.6491], ["Ta", 0.3467, 0.972, 0.9416], ["O", 0.3255, 0.976, 0.7034], ["O", 0.0637, 0.8531, 0.861], ["O", 0.3499, 0.6475, 0.7506], ["O", 0.7674, 0.0089, 0.9098], ["O", 0.1119, 0.2323, 0.8504], ["N", 0.0639, 0.6797, 0.8089], ["O", 0.6846, 0.4788, 0.902], ["N", 0.8507, 0.8095, 0.7938], ["Ta", 0.6754, 0.6703, 0.8085], ["Al", 0.4238, 0.907, 0.8694], ["O", 0.5713, 0.8899, 0.8658], ["Al", 0.8346, 0.8947, 0.6739], ["O", 0.4733, 0.9542, 0.7495], ["Al", 0.486, 0.9872, 0.7128], ["Al", 0.983, 0.763, 0.7818], ["O", 0.8708, 0.4013, 0.7015], ["O", 0.6768, 0.7037, 0.8485], ["N", 0.8492, 0.649, 0.9575], ["O", 0.9619, 0.2567, 0.7188], ["Al", 0.829, 0.4974, 0.6722], ["O", 0.036, 0.6106, 0.9033], ["Al", 0.9798, 0.9056, 0.8875], ["O", 0.3219, 0.1309, 0.6513], ["O", 0.9796, 0.9456, 0.6516], ["O", 0.8845, 0.0966, 0.8064], ["O", 0.465, 0.4391, 0.7636], ["Al", 0.9792, 0.4945, 0.8263], ["Al", 0.0491, 0.4399, 0.7141], ["O", 0.478, 0.8339, 0.698], ["O", 0.2574, 0.7563, 0.8614], ["Al", 0.7732, 0.4415, 0.7813], ["O", 0.6432, 0.3168, 0.7552], ["O", 0.5491, 0.722, 0.7939], ["N", 0.6469, 0.1446, 0.7013], ["Al", 0.8351, 0.0148, 0.9451], ["O", 0.0041, 0.507, 0.9593], ["O", 0.1019, 0.4761, 0.8495], ["O", 0.985, 0.0084, 0.9593], ["Al", 0.4367, 0.4375, 0.8698], ["N", 0.1992, 0.5726, 0.6913], ["O", 0.3925, 0.9607, 0.9033], ["Al", 0.8714, 0.978, 0.779], ["O", 0.0694, 0.5513, 0.7438], ["O", 0.8138, 0.7961, 0.9055], ["O", 0.6426, 0.2326, 0.8396], ["N", 0.8746, 0.1863, 0.9605], ["Al", 0.2215, 0.9934, 0.6735], ["O", 0.8811, 0.0336, 0.6984], ["Al", 0.6955, 0.321, 0.7175], ["O", 0.0759, 0.8741, 0.9196], ["O", 0.717, 0.9423, 0.7607], ["Al", 0.3645, 0.6622, 0.7124], ["O", 0.1402, 0.0368, 0.7041], ["Al", 0.1271, 0.0413, 0.9368], ["Ta", 0.4016, 0.5613, 0.9247], ["Al", 0.156, 0.5917, 0.8798], ["O", 0.159, 0.9721, 0.807], ["O", 0.6178, 0.0399, 0.8044], ["O", 0.5009, 0.3213, 0.8621], ["Al", 0.8254, 0.1587, 0.6944], ["Ta", 0.6751, 0.808, 0.8828], ["O", 0.248, 0.5679, 0.9088], ["Al", 0.7704, 0.1896, 0.8177], ["O", 0.3751, 0.0082, 0.8453], ["O", 0.728, 0.2557, 0.8983], ["N", 0.2964, 0.1098, 0.9552], ["O", 0.6765, 0.5011, 0.8031], ["Al", 0.5144, 0.8389, 0.6606], ["O", 0.3463, 0.8141, 0.7974], ["Al", 0.4761, 0.2863, 0.7673], ["Ta", 0.6729, 0.5006, 0.9418], ["Ta", 0.7037, 0.366, 0.8717], ["O", 0.5177, 0.9944, 0.6482], ["O", 0.8075, 0.1637, 0.6547], ["N", 0.1184, 0.8175, 0.7524], ["Ta", 0.0661, 0.1474, 0.7235], ["O", 0.1826, 0.8305, 0.654], ["O", 0.878, 0.9514, 0.863], ["Al", 0.2221, 0.9813, 0.7333], ["O", 0.7513, 0.7469, 0.6961], ["Al", 0.1378, 0.2558, 0.889], ["O", 0.3762, 0.682, 0.6468], ["O", 0.4759, 0.5001, 0.6495], ["Al", 0.3179, 0.512, 0.6658], ["N", 0.5035, 0.9861, 0.9608], ["O", 0.1892, 0.3719, 0.9592], ["O", 0.4451, 0.5718, 0.6971], ["Al", 0.937, 0.1004, 0.8418], ["O", 0.867, 0.4951, 0.8551], ["N", 0.1923, 0.8012, 0.9602], ["Ta", 0.6195, 0.5724, 0.6818], ["O", 0.6587, 0.3476, 0.9607], ["O", 0.7676, 0.6022, 0.6506], ["O", 0.216, 0.2897, 0.7949], ["Al", 0.1157, 0.6633, 0.6723], ["Al", 0.5316, 0.8435, 0.95], ["O", 0.1799, 0.3641, 0.651], ["O", 0.6932, 0.8768, 0.9641], ["Al", 0.2134, 0.1287, 0.786], ["Al", 0.9956, 0.6585, 0.7325], ["O", 0.3685, 0.473, 0.8403], ["Ta", 0.2981, 0.4436, 0.7653], ["O", 0.0925, 0.0882, 0.9024], ["N", 0.0059, 0.2924, 0.9045], ["N", 0.5115, 0.5115, 0.9546], ["Ta", 0.1802, 0.8513, 0.8334], ["O", 0.6763, 0.8519, 0.6512], ["O", 0.318, 0.1398, 0.7531], ["N", 0.6578, 0.445, 0.6991], ["O", 0.3134, 0.3716, 0.9], ["N", 0.1943, 0.5068, 0.7955], ["Al", 0.4675, 0.187, 0.8345], ["Al", 0.6449, 0.1633, 0.6612], ["Ta", 0.0204, 0.3504, 0.9435], ["O", 0.9828, 0.6627, 0.6948], ["N", 0.0422, 0.0662, 0.7599], ["O", 0.8671, 0.5987, 0.7605], ["O", 0.3912, 0.6765, 0.9611], ["N", 0.2064, 0.3415, 0.7326], ["Ta", 0.5463, 0.8937, 0.7793], ["Al", 0.8242, 0.1716, 0.8918], ["O", 0.693, 0.3307, 0.6495], ["Ta", 0.0261, 0.6927, 0.9375], ["N", 0.8599, 0.3643, 0.8009]]}, "structure_after_r2scan": {"lattice_angstrom": [[9.567, 5.524, 0.0], [-9.567, 5.524, 0.0], [0.0, 0.0, 45.896]], "sites_fractional": [["Ga", 0.9953, 0.5, 0.6107], ["Ga", 0.1658, 0.8319, 0.6125], ["Ga", 0.9978, 0.9941, 0.6133], ["Ga", 0.1651, 0.3325, 0.6127], ["Ga", 0.3348, 0.6648, 0.6072], ["Ga", 0.3295, 0.1638, 0.6132], ["Ga", 0.4954, 0.4983, 0.6102], ["Ga", 0.6699, 0.8353, 0.61], ["Ga", 0.496, 0.9986, 0.6073], ["Ga", 0.667, 0.3373, 0.6097], ["Ga", 0.826, 0.6608, 0.6124], ["Ga", 0.8329, 0.1673, 0.6135], ["N", 0.1663, 0.6663, 0.5975], ["N", 0.3287, 0.997, 0.5968], ["N", 0.1622, 0.1634, 0.5986], ["N", 0.3299, 0.4964, 0.5956], ["N", 0.503, 0.8346, 0.5958], ["N", 0.4963, 0.3307, 0.5978], ["N", 0.6644, 0.667, 0.5971], ["N", 0.8354, 0.0035, 0.5982], ["N", 0.6668, 0.1669, 0.5973], ["N", 0.8311, 0.5009, 0.5959], ["N", 0.9969, 0.8265, 0.5983], ["N", 0.9962, 0.3324, 0.5986], ["Ga", 0.166, 0.6671, 0.5548], ["Ga", 0.3317, 0.9997, 0.5546], ["Ga", 0.1659, 0.1662, 0.5559], ["Ga", 0.3325, 0.4984, 0.554], ["Ga", 0.5011, 0.8336, 0.5537], ["Ga", 0.4989, 0.3324, 0.5551], ["Ga", 0.6668, 0.6666, 0.5548], ["Ga", 0.8347, 0.0015, 0.5553], ["Ga", 0.6681, 0.1675, 0.5547], ["Ga", 0.8332, 0.5008, 0.5543], ["Ga", 0.9994, 0.8322, 0.5556], ["Ga", 0.9997, 0.333, 0.5556], ["N", 0.0, 0.5, 0.5408], ["N", 0.1667, 0.8333, 0.5408], ["N", 0.0, 0.0, 0.5408], ["N", 0.1667, 0.3333, 0.5408], ["N", 0.3333, 0.6667, 0.5408], ["N", 0.3333, 0.1667, 0.5408], ["N", 0.5, 0.5, 0.5408], ["N", 0.6667, 0.8333, 0.5408], ["N", 0.5, 0.0, 0.5408], ["N", 0.6667, 0.3333, 0.5408], ["N", 0.8333, 0.6667, 0.5408], ["N", 0.8333, 0.1667, 0.5408], ["Ga", 0.0, 0.5, 0.4981], ["Ga", 0.1667, 0.8333, 0.4981], ["Ga", 0.0, 0.0, 0.4981], ["Ga", 0.1667, 0.3333, 0.4981], ["Ga", 0.3333, 0.6667, 0.4981], ["Ga", 0.3333, 0.1667, 0.4981], ["Ga", 0.5, 0.5, 0.4981], ["Ga", 0.6667, 0.8333, 0.4981], ["Ga", 0.5, 0.0, 0.4981], ["Ga", 0.6667, 0.3333, 0.4981], ["Ga", 0.8333, 0.6667, 0.4981], ["Ga", 0.8333, 0.1667, 0.4981], ["N", 0.1667, 0.6667, 0.4842], ["N", 0.3333, 1.0, 0.4842], ["N", 0.1667, 0.1667, 0.4842], ["N", 0.3333, 0.5, 0.4842], ["N", 0.5, 0.8333, 0.4842], ["N", 0.5, 0.3333, 0.4842], ["N", 0.6667, 0.6667, 0.4842], ["N", 0.8333, 1.0, 0.4842], ["N", 0.6667, 0.1667, 0.4842], ["N", 0.8333, 0.5, 0.4842], ["N", 0.0, 0.8333, 0.4842], ["N", 1.0, 0.3333, 0.4842], ["Ga", 0.1667, 0.6667, 0.4416], ["Ga", 0.3333, 1.0, 0.4416], ["Ga", 0.1667, 0.1667, 0.4416], ["Ga", 0.3333, 0.5, 0.4416], ["Ga", 0.5, 0.8333, 0.4416], ["Ga", 0.5, 0.3333, 0.4416], ["Ga", 0.6667, 0.6667, 0.4416], ["Ga", 0.8333, 1.0, 0.4416], ["Ga", 0.6667, 0.1667, 0.4416], ["Ga", 0.8333, 0.5, 0.4416], ["Ga", 0.0, 0.8333, 0.4416], ["Ga", 1.0, 0.3333, 0.4416], ["N", 0.0, 0.5, 0.4276], ["N", 0.1667, 0.8333, 0.4276], ["N", 0.0, 0.0, 0.4276], ["N", 0.1667, 0.3333, 0.4276], ["N", 0.3333, 0.6667, 0.4276], ["N", 0.3333, 0.1667, 0.4276], ["N", 0.5, 0.5, 0.4276], ["N", 0.6667, 0.8333, 0.4276], ["N", 0.5, 0.0, 0.4276], ["N", 0.6667, 0.3333, 0.4276], ["N", 0.8333, 0.6667, 0.4276], ["N", 0.8333, 0.1667, 0.4276], ["Ga", 0.0, 0.5, 0.385], ["Ga", 0.1667, 0.8333, 0.385], ["Ga", 0.0, 0.0, 0.385], ["Ga", 0.1667, 0.3333, 0.385], ["Ga", 0.3333, 0.6667, 0.385], ["Ga", 0.3333, 0.1667, 0.385], ["Ga", 0.5, 0.5, 0.385], ["Ga", 0.6667, 0.8333, 0.385], ["Ga", 0.5, 0.0, 0.385], ["Ga", 0.6667, 0.3333, 0.385], ["Ga", 0.8333, 0.6667, 0.385], ["Ga", 0.8333, 0.1667, 0.385], ["N", 0.1667, 0.6667, 0.371], ["N", 0.3333, 1.0, 0.371], ["N", 0.1667, 0.1667, 0.371], ["N", 0.3333, 0.5, 0.371], ["N", 0.5, 0.8333, 0.371], ["N", 0.5, 0.3333, 0.371], ["N", 0.6667, 0.6667, 0.371], ["N", 0.8333, 1.0, 0.371], ["N", 0.6667, 0.1667, 0.371], ["N", 0.8333, 0.5, 0.371], ["N", 0.0, 0.8333, 0.371], ["N", 1.0, 0.3333, 0.371], ["H", 0.3333, 1.0, 0.3488], ["H", 0.1667, 0.1667, 0.3488], ["H", 0.3333, 0.5, 0.3488], ["H", 0.5, 0.8333, 0.3488], ["H", 0.6667, 0.6667, 0.3488], ["H", 0.6667, 0.1667, 0.3488], ["H", 0.8333, 0.5, 0.3488], ["H", 0.0, 0.8333, 0.3488], ["H", 1.0, 0.3333, 0.3488], ["Ga", 0.0007, 0.5035, 0.0017], ["Ga", 0.1726, 0.8316, 0.0008], ["Ga", 0.9996, 0.0025, 0.0004], ["Ga", 0.1722, 0.3385, 0.0002], ["Ga", 0.3374, 0.6663, 0.0005], ["Ga", 0.3293, 0.1621, 0.996], ["Ga", 0.499, 0.5008, 0.9971], ["Ga", 0.6727, 0.8371, 0.0036], ["Ga", 0.5039, 0.0021, 0.0016], ["Ga", 0.6652, 0.3335, 0.0006], ["Ga", 0.8372, 0.6683, 0.9993], ["Ga", 0.8378, 0.1716, 0.0008], ["N", 0.1706, 0.6649, 0.0148], ["N", 0.3351, 0.002, 0.0143], ["N", 0.1681, 0.1691, 0.0126], ["N", 0.3378, 0.5011, 0.0141], ["N", 0.5024, 0.8337, 0.0153], ["N", 0.4945, 0.3308, 0.0124], ["N", 0.6689, 0.6658, 0.0133], ["N", 0.8382, 0.005, 0.0157], ["N", 0.6704, 0.1704, 0.0143], ["N", 0.8334, 0.5007, 0.0145], ["N", 0.0041, 0.8359, 0.0131], ["N", 0.0058, 0.3392, 0.0145], ["Ga", 0.1676, 0.6664, 0.057], ["Ga", 0.3336, 0.0011, 0.0564], ["Ga", 0.1678, 0.1673, 0.0558], ["Ga", 0.3345, 0.5002, 0.0564], ["Ga", 0.4997, 0.8333, 0.0572], ["Ga", 0.498, 0.3326, 0.0554], ["Ga", 0.6665, 0.6652, 0.0562], ["Ga", 0.8345, 0.0012, 0.0574], ["Ga", 0.6673, 0.1674, 0.0567], ["Ga", 0.8331, 0.5, 0.0568], ["Ga", 0.0004, 0.8335, 0.0562], ["Ga", 0.0012, 0.3343, 0.0568], ["N", 0.0, 0.5, 0.0705], ["N", 0.1667, 0.8333, 0.0705], ["N", 0.0, 0.0, 0.0705], ["N", 0.1667, 0.3333, 0.0705], ["N", 0.3333, 0.6667, 0.0705], ["N", 0.3333, 0.1667, 0.0705], ["N", 0.5, 0.5, 0.0705], ["N", 0.6667, 0.8333, 0.0705], ["N", 0.5, 0.0, 0.0705], ["N", 0.6667, 0.3333, 0.0705], ["N", 0.8333, 0.6667, 0.0705], ["N", 0.8333, 0.1667, 0.0705], ["Ga", 0.0, 0.5, 0.1132], ["Ga", 0.1667, 0.8333, 0.1132], ["Ga", 0.0, 0.0, 0.1132], ["Ga", 0.1667, 0.3333, 0.1132], ["Ga", 0.3333, 0.6667, 0.1132], ["Ga", 0.3333, 0.1667, 0.1132], ["Ga", 0.5, 0.5, 0.1132], ["Ga", 0.6667, 0.8333, 0.1132], ["Ga", 0.5, 0.0, 0.1132], ["Ga", 0.6667, 0.3333, 0.1132], ["Ga", 0.8333, 0.6667, 0.1132], ["Ga", 0.8333, 0.1667, 0.1132], ["N", 0.1667, 0.6667, 0.1271], ["N", 0.3333, 1.0, 0.1271], ["N", 0.1667, 0.1667, 0.1271], ["N", 0.3333, 0.5, 0.1271], ["N", 0.5, 0.8333, 0.1271], ["N", 0.5, 0.3333, 0.1271], ["N", 0.6667, 0.6667, 0.1271], ["N", 0.8333, 1.0, 0.1271], ["N", 0.6667, 0.1667, 0.1271], ["N", 0.8333, 0.5, 0.1271], ["N", 0.0, 0.8333, 0.1271], ["N", 1.0, 0.3333, 0.1271], ["Ga", 0.1667, 0.6667, 0.1698], ["Ga", 0.3333, 1.0, 0.1698], ["Ga", 0.1667, 0.1667, 0.1698], ["Ga", 0.3333, 0.5, 0.1698], ["Ga", 0.5, 0.8333, 0.1698], ["Ga", 0.5, 0.3333, 0.1698], ["Ga", 0.6667, 0.6667, 0.1698], ["Ga", 0.8333, 1.0, 0.1698], ["Ga", 0.6667, 0.1667, 0.1698], ["Ga", 0.8333, 0.5, 0.1698], ["Ga", 0.0, 0.8333, 0.1698], ["Ga", 1.0, 0.3333, 0.1698], ["N", 0.0, 0.5, 0.1837], ["N", 0.1667, 0.8333, 0.1837], ["N", 0.0, 0.0, 0.1837], ["N", 0.1667, 0.3333, 0.1837], ["N", 0.3333, 0.6667, 0.1837], ["N", 0.3333, 0.1667, 0.1837], ["N", 0.5, 0.5, 0.1837], ["N", 0.6667, 0.8333, 0.1837], ["N", 0.5, 0.0, 0.1837], ["N", 0.6667, 0.3333, 0.1837], ["N", 0.8333, 0.6667, 0.1837], ["N", 0.8333, 0.1667, 0.1837], ["Ga", 0.0, 0.5, 0.2264], ["Ga", 0.1667, 0.8333, 0.2264], ["Ga", 0.0, 0.0, 0.2264], ["Ga", 0.1667, 0.3333, 0.2264], ["Ga", 0.3333, 0.6667, 0.2264], ["Ga", 0.3333, 0.1667, 0.2264], ["Ga", 0.5, 0.5, 0.2264], ["Ga", 0.6667, 0.8333, 0.2264], ["Ga", 0.5, 0.0, 0.2264], ["Ga", 0.6667, 0.3333, 0.2264], ["Ga", 0.8333, 0.6667, 0.2264], ["Ga", 0.8333, 0.1667, 0.2264], ["N", 0.1667, 0.6667, 0.2403], ["N", 0.3333, 1.0, 0.2403], ["N", 0.1667, 0.1667, 0.2403], ["N", 0.3333, 0.5, 0.2403], ["N", 0.5, 0.8333, 0.2403], ["N", 0.5, 0.3333, 0.2403], ["N", 0.6667, 0.6667, 0.2403], ["N", 0.8333, 1.0, 0.2403], ["N", 0.6667, 0.1667, 0.2403], ["N", 0.8333, 0.5, 0.2403], ["N", 0.0, 0.8333, 0.2403], ["N", 1.0, 0.3333, 0.2403], ["H", 0.3333, 1.0, 0.2625], ["H", 0.1667, 0.1667, 0.2625], ["H", 0.3333, 0.5, 0.2625], ["H", 0.5, 0.8333, 0.2625], ["H", 0.6667, 0.6667, 0.2625], ["H", 0.6667, 0.1667, 0.2625], ["H", 0.8333, 0.5, 0.2625], ["H", 0.0, 0.8333, 0.2625], ["H", 1.0, 0.3333, 0.2625], ["O", 0.8225, 0.1701, 0.8539], ["Al", 0.1877, 0.3946, 0.8275], ["Ta", 0.185, 0.6566, 0.7787], ["O", 0.3977, 0.2113, 0.8024], ["O", 0.5201, 0.5887, 0.892], ["O", 0.5213, 0.7644, 0.9167], ["O", 0.9789, 0.538, 0.6491], ["Ta", 0.3402, 0.9701, 0.9417], ["O", 0.3207, 0.976, 0.704], ["O", 0.0506, 0.8491, 0.8611], ["O", 0.3399, 0.6459, 0.7509], ["O", 0.7568, 0.008, 0.9101], ["O", 0.0998, 0.2293, 0.8505], ["N", 0.0504, 0.677, 0.8089], ["O", 0.6762, 0.4769, 0.9021], ["N", 0.836, 0.8056, 0.7936], ["Ta", 0.662, 0.6651, 0.8082], ["Al", 0.4106, 0.9024, 0.869], ["O", 0.5589, 0.8859, 0.8659], ["Al", 0.8281, 0.8938, 0.6744], ["O", 0.4621, 0.9538, 0.7501], ["Al", 0.4811, 0.9868, 0.7136], ["Al", 0.969, 0.7592, 0.7818], ["O", 0.8616, 0.4011, 0.7016], ["O", 0.6646, 0.7001, 0.8484], ["N", 0.8447, 0.6503, 0.9577], ["O", 0.9635, 0.2614, 0.7172], ["Al", 0.8231, 0.4986, 0.6722], ["O", 0.0247, 0.6061, 0.9034], ["Al", 0.9679, 0.9026, 0.8875], ["O", 0.32, 0.1322, 0.6516], ["O", 0.9707, 0.9452, 0.6516], ["O", 0.8732, 0.095, 0.8064], ["O", 0.4594, 0.4412, 0.7652], ["Al", 0.9668, 0.4909, 0.8262], ["Al", 0.04, 0.4435, 0.7137], ["O", 0.4723, 0.834, 0.6985], ["O", 0.2451, 0.7522, 0.8613], ["Al", 0.7628, 0.4388, 0.7814], ["O", 0.6317, 0.3149, 0.7552], ["O", 0.5358, 0.7187, 0.7942], ["N", 0.6421, 0.1443, 0.7016], ["Al", 0.8294, 0.0141, 0.9447], ["O", 0.9992, 0.5078, 0.9599], ["O", 0.0901, 0.4726, 0.8496], ["O", 0.9799, 0.0089, 0.9593], ["Al", 0.4266, 0.4359, 0.8698], ["N", 0.1932, 0.574, 0.6914], ["O", 0.3802, 0.952, 0.9035], ["Al", 0.8582, 0.976, 0.7789], ["O", 0.06, 0.5518, 0.7438], ["O", 0.8029, 0.7947, 0.9059], ["O", 0.631, 0.2301, 0.8397], ["N", 0.8712, 0.1866, 0.9604], ["Al", 0.2205, 0.9953, 0.6741], ["O", 0.8727, 0.032, 0.699], ["Al", 0.6864, 0.3207, 0.7178], ["O", 0.0667, 0.8719, 0.9197], ["O", 0.703, 0.9406, 0.761], ["Al", 0.3574, 0.6623, 0.7129], ["O", 0.1342, 0.0346, 0.7042], ["Al", 0.1205, 0.0404, 0.9363], ["Ta", 0.392, 0.5596, 0.9248], ["Al", 0.145, 0.5884, 0.8798], ["O", 0.1472, 0.9719, 0.8073], ["O", 0.6055, 0.0356, 0.8056], ["O", 0.4885, 0.3182, 0.8624], ["Al", 0.8213, 0.1595, 0.6944], ["Ta", 0.6646, 0.806, 0.8823], ["O", 0.2372, 0.5653, 0.9091], ["Al", 0.759, 0.1878, 0.8178], ["O", 0.3634, 0.006, 0.8457], ["O", 0.7155, 0.2519, 0.8987], ["N", 0.2892, 0.1073, 0.9553], ["O", 0.6688, 0.4983, 0.8038], ["Al", 0.5088, 0.8388, 0.6612], ["O", 0.3329, 0.8117, 0.7982], ["Al", 0.4659, 0.2849, 0.7679], ["Ta", 0.6673, 0.5027, 0.9415], ["Ta", 0.6926, 0.3626, 0.8717], ["O", 0.5141, 0.9945, 0.6484], ["O", 0.8023, 0.1633, 0.6549], ["N", 0.1051, 0.8176, 0.7526], ["Ta", 0.0605, 0.1466, 0.7235], ["O", 0.1786, 0.8323, 0.6541], ["O", 0.8661, 0.9495, 0.8632], ["Al", 0.2148, 0.9801, 0.7336], ["O", 0.7475, 0.7466, 0.6967], ["Al", 0.1276, 0.2534, 0.8888], ["O", 0.3716, 0.6828, 0.647], ["O", 0.4707, 0.5018, 0.6495], ["Al", 0.3124, 0.5131, 0.6662], ["N", 0.4972, 0.9847, 0.9608], ["O", 0.1828, 0.3715, 0.959], ["O", 0.4385, 0.5728, 0.6974], ["Al", 0.9249, 0.098, 0.8418], ["O", 0.8569, 0.4911, 0.8555], ["N", 0.1871, 0.7992, 0.9602], ["Ta", 0.6135, 0.5736, 0.682], ["O", 0.6559, 0.3511, 0.9607], ["O", 0.7621, 0.6023, 0.6506], ["O", 0.2069, 0.2897, 0.7953], ["Al", 0.1102, 0.6649, 0.6724], ["Al", 0.5267, 0.8431, 0.9496], ["O", 0.1766, 0.3639, 0.6512], ["O", 0.6881, 0.877, 0.9639], ["Al", 0.2018, 0.1278, 0.786], ["Al", 0.9857, 0.659, 0.7326], ["O", 0.3563, 0.4723, 0.8409], ["Ta", 0.2916, 0.444, 0.7661], ["O", 0.0825, 0.0856, 0.9021], ["N", 0.9956, 0.289, 0.9047], ["N", 0.5058, 0.511, 0.9548], ["Ta", 0.1677, 0.8498, 0.8332], ["O", 0.6697, 0.8492, 0.6517], ["O", 0.3079, 0.1391, 0.7534], ["N", 0.6498, 0.4445, 0.6989], ["O", 0.3029, 0.3692, 0.9001], ["N", 0.1825, 0.5046, 0.7958], ["Al", 0.4561, 0.1846, 0.8349], ["Al", 0.64, 0.1636, 0.6615], ["Ta", 0.0145, 0.3513, 0.9432], ["O", 0.9765, 0.6626, 0.6948], ["N", 0.03, 0.064, 0.7599], ["O", 0.8561, 0.5952, 0.7603], ["O", 0.3863, 0.6768, 0.9612], ["N", 0.205, 0.337, 0.7336], ["Ta", 0.5333, 0.8913, 0.7801], ["Al", 0.8123, 0.1695, 0.8919], ["O", 0.6896, 0.3309, 0.6494], ["Ta", 0.0199, 0.6924, 0.9374], ["N", 0.8489, 0.3608, 0.8007]]}, "definitions": "The barrier for holes is the channel's valence edge less the insulator's, and that for electrons is the insulator's conduction edge less the channel's. By our own rule, the glass's valence edge passes over one filled level for every 20 anions, which in oxides usually puts it 0.2 to 0.7 eV under the highest, and with nitrogen can put it further. Its conduction edge passes over up to as many empty levels that are spread over fewer than ten atoms.", "run_times": ["r²SCAN and HSE06 on the channel's crystal (4 atoms): 11 s on 16 vCPUs (Intel Xeon).", "melt, quench and vibrations of the glass with PET-MAD, 6 runs (116 atoms): 1,038 to 3,293 s each on 4 vCPUs (AMD EPYC, Intel Xeon).", "r²SCAN relaxation of the glass in the DFT code, 6 runs (116 atoms): 190 to 523 s each on 16 vCPUs (Intel Xeon).", "levels of the glass in the DFT code, once with HSE06 and twice with dielectric-dependent PBE0, 6 runs (116 atoms): 250 to 415 s each on 16 vCPUs (Intel Xeon).", "melt and quench of the insulator on the channel with PET-MAD, 10 runs (300 atoms): 1,375 to 2,218 s each on 16 vCPUs (AMD EPYC).", "r²SCAN relaxation of the stack in the DFT code, 10 runs (390 atoms): 388 to 850 s each on 16 vCPUs (Intel Xeon)."]}